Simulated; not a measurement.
{"formula": "Pd6CuSb", "space_group": "C2/m", "property": "plasma frequency and Fermi velocity", "method": {"name": "r²SCAN", "program": "The DFT code and BoltzTraP2 26.3.1", "known_error": "In our tests on 28 metals, its plasma frequencies missed the measured ones by 13% in the median and were mostly too high, most of all in the magnets Fe and FeSn, at 1.7 and 2.6 times the measured."}, "notes": ["BoltzTraP2 interpolated the bands from 3449 irreducible k-points. The sums over the Fermi surface are at 300 K, without spin–orbit coupling. The plasma frequency is Drude's, unscreened. All electrons are taken to have one mean free path λ, which isn't calculated. Correlations that make electrons heavier are left out."], "values": {"plasma_frequency_eV": 4.64, "rms_fermi_velocity_1e5_m_per_s": 5.72, "resistivity_times_mean_free_path_1e-16_ohm_m2": 13.6, "lowest_plasma_frequency_eV": 4.1, "highest_plasma_frequency_eV": 5.28, "resistivity_times_mean_free_path_along_best_axis_1e-16_ohm_m2": 10.7, "resistivity_times_mean_free_path_along_worst_axis_1e-16_ohm_m2": 16.6}, "structure": {"cell": {"a": 8.469, "b": 4.088, "c": 7.935, "beta": 117.98}, "sites": [["Pd", "4i", 0.2419, 0, 0.8758], ["Pd", "4i", 0.251, 0, 0.3707], ["Pd", "4i", 0.4971, 0, 0.764], ["Cu", "2a", 0, 0, 0], ["Sb", "2c", 0, 0, 0.5]], "relaxed_in": "r²SCAN", "starting_structure": "a calculated one from the Alexandria database"}, "ground_state": {"method": "r²SCAN", "program": "dft", "energy_above_hull_meV_per_atom": 18, "magnetic_order": "none"}, "notes_on_the_results": {"notes": ["The plasma frequency is 5.28 eV at 2° from the normal to the bc plane, 4.47 at 2° from c and 4.10 along b, with a root mean square of 4.64. On their own k-mesh, these sums have 0.38 states per eV and atom at the Fermi level.", "The resistivity times λ is 10.7 × 10⁻¹⁶ Ω m² at 4° from the normal to the bc plane, 14.9 at 4° from c and 16.6 along b, with a harmonic mean of 13.6."]}, "run_times": {"this_property": ["r²SCAN single point with band energies, 11 runs (8 atoms, 400 k-points): from 12 s (bands at 163 k-points) to 23 s (bands at 862 k-points) on 16 vCPUs (AMD EPYC), summing to 3.3 min.", "BoltzTraP2, band interpolation and Boltzmann transport, 3 runs (8 atoms, 7 bands): from 10 s (163 irreducible k-points) to 21 s (1,363 irreducible k-points) on 4 vCPUs (AMD EPYC), summing to 41 s.", "BoltzTraP2, band interpolation and Boltzmann transport (8 atoms, 7 bands, 3,449 irreducible k-points): 67 s on 32 vCPUs (AMD EPYC).", "Together these used 92 vCPU-minutes."]}}